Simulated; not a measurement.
{"formula": "Ca2ZnSbAs", "space_group": "P2_1/m", "property": "spin–orbit splittings at the band edges", "method": {"name": "r²SCAN with spin–orbit coupling", "program": "dft", "known_error": "In our tests on 11 semiconductors with no atom heavier than tellurium, r²SCAN's split-off energies were typically 5% under the measured ones (in Carrier and Wei, arXiv:cond-mat/0403409), while its gaps are usually too narrow, and its spin splittings have had only one test against measurement (Sakano et al., arXiv:1205.3005)."}, "notes": ["The bands, and so the gap, were made self-consistent with spin–orbit coupling, with no atom moved.", "The crystal has an inversion, which with time reversal keeps every level twofold, so no band's spins are split.", "Coordinates of k are in the reciprocal axes of the conventional cell.", "The remaining notes are on the crystal's structure and ground state.", "Without spin–orbit coupling, a narrow gap in r²SCAN+rVV10 of a compound of Sb, Te, Hg or Tl can be too wide as well as too narrow."], "values": {"r²SCAN_gap_without_the_coupling_eV": 0.61, "r²SCAN_gap_with_the_coupling_eV": 0.58, "valence_top_at": "Γ", "conduction_bottom_at": "near k = (0.28, 0.5, −0.11)", "valence_spin_splitting_meV": 0, "valence_spin_splitting_coefficient_α_eV_Å": 0, "conduction_spin_splitting_meV": 0, "conduction_spin_splitting_coefficient_α_eV_Å": 0}, "structure": {"cell": {"a": 7.446, "b": 4.3, "c": 8.848, "beta": 106.04}, "sites": [["Ca", "2e", 0.1772, 0.25, 0.3967], ["Ca", "2e", 0.2219, 0.25, 0.9696], ["Zn", "2e", 0.504, 0.25, 0.7301], ["Sb", "2e", 0.706, 0.25, 0.3043], ["As", "2e", 0.8295, 0.25, 0.8222]], "relaxed_in": "r²SCAN+rVV10", "starting_structure": "a calculated one from the Alexandria database"}, "ground_state": {"method": "r²SCAN+rVV10", "program": "dft", "energy_above_hull_meV_per_atom": 68, "magnetic_order": "none"}, "notes_on_the_results": {"notes": ["Without the coupling, neither edge is a threefold level that lies clear of the other bands, so no split-off energy is given."]}, "run_times": {"this_property": ["r²SCAN single point, 2 runs (10 atoms): 10 s (36 k-points) and 19 s (144 k-points) on 4 vCPUs (AMD EPYC).", "r²SCAN single point with band energies (10 atoms, 96 k-points, bands at 158 k-points): 10 s on 16 vCPUs (AMD EPYC).", "r²SCAN single point with band energies, 2 runs (10 atoms, 96 k-points): 18 s (bands at 17 k-points) and 21 s (bands at 32 k-points) on 4 vCPUs (AMD EPYC).", "r²SCAN+SOC single point with band energies (10 atoms, 60 k-points, with a search for the band edges over many further k-points): 15 s on 16 vCPUs (AMD EPYC).", "Together these used 11 vCPU-minutes."]}}